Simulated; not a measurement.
{"formula": "La2AgAu6", "space_group": "P-3m1", "property": "Bader charges", "method": {"name": "r²SCAN, with Bader's analysis of the density", "program": "our DFT code", "known_error": "In our tests on over 100 crystals, our DFT code's and VASP's mean charges of an element differed by 0.01 e in the median, and by about 0.3 e at most, in perchlorates, where our DFT code's match a calculation with all the electrons."}, "notes": ["A Bader charge is not an oxidation state: in a salt it's usually smaller, and in an alloy it also counts how the atoms share the space.", "Our own script averages the atoms' charges, and gives any maximum of the density on a bond between two like atoms of a non-metal or metalloid to those atoms.", "Electrons between the atoms, as in an electride, count as an atom's unless the density has a maximum there.", "The values leave out spin–orbit coupling."], "values": {"mean_charges_e": {"La": 1.74, "Ag": 0.06, "Au": -0.59}, "mean_basin_volumes_Å3": {"La": 21.2, "Ag": 17.8, "Au": 23.4}}, "structure": {"cell": {"a": 6.436, "c": 5.587}, "sites": [["La", "2d", "1/3", "2/3", 0.1734], ["Ag", "1a", 0, 0, 0], ["Au", "6i", 0.1841, 0.8159, 0.6789]], "relaxed_in": "r²SCAN", "starting_structure": "a calculated one from the Alexandria database"}, "ground_state": {"method": "r²SCAN", "program": "our DFT code", "energy_above_hull_meV_per_atom": 88, "magnetic_order": "none"}, "run_times": {"this_property": ["Our DFT code, r²SCAN single point with Bader charges (9 atoms, 576 k-points): 38 s on 4 vCPUs (Intel Xeon)."]}}